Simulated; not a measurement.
{"formula": "LaCu2Sn2", "space_group": "P4/nmm", "property": "electron–phonon coupling and superconductivity", "method": {"name": "An attempt at harmonic phonons and their coupling to the electrons by linear response in r²SCAN, without spin–orbit coupling", "program": "dft", "known_error": "In our tests, several metals that have been made had an imaginary phonon in PBEsol, and of the 48 that didn't, three had one in r²SCAN."}, "caution": "The crystal's structure or ground state is in some doubt; see the notes after the results.", "values": {"electron_phonon_coupling_lambda": null, "superconducting_temperature_K": null}, "structure": {"origin_choice": 2, "cell": {"a": 4.501, "c": 10.596}, "sites": [["La", "2c", 0.25, 0.25, 0.2387], ["Cu", "2a", 0.75, 0.25, 0], ["Cu", "2c", 0.25, 0.25, 0.6339], ["Sn", "2b", 0.75, 0.25, 0.5], ["Sn", "2c", 0.25, 0.25, 0.8748]], "relaxed_in": "r²SCAN", "starting_structure": "a measured one from the Crystallography Open Database"}, "ground_state": {"method": "r²SCAN", "program": "dft", "energy_above_hull_meV_per_atom": 0, "magnetic_order": "none"}, "notes_on_the_results": {"notes": ["No value is given. Its phonons are real at the calculated wavevectors but come out imaginary between them, as they do in a crystal that is nearly unstable, or on a mesh that is too coarse. One such is 2.1i meV, which may be a real instability or the interpolation's fault. There were 2 runs, in which the phonons' mesh, the k-points and the Fermi surface's mesh stood for supercells of the following widths. At 13, 38 and 102 Å, some phonons came out imaginary between the calculated wavevectors. At 17, 33 and 99 Å, the same happened. No larger mesh was tried, by our limits on a calculation's memory and time.", "The remaining notes are on the crystal's structure and ground state.", "Learned potentials relaxed some other structures of this formula and put them higher, and DFT didn't calculate them, so one may still be lower."]}, "run_times": {"this_property": ["r²SCAN single point, 2 runs (10 atoms): 9 s (75 k-points) and 18 s (384 k-points) on 4 vCPUs (AMD EPYC).", "r²SCAN relaxation (10 atoms, 192 k-points, 3 steps): 10 s on 16 vCPUs (AMD EPYC).", "r²SCAN DFPT electron–phonon coupling with its ground state, Boltzmann resistivity and Eliashberg equations, completed despite an imaginary phonon, 2 runs (10 atoms): 27 min (128 k-points, 16-point q-mesh, 3,456-point fine k- and q-mesh) and 45 min (216 k-points, 8-point q-mesh, 4,096-point fine k- and q-mesh) on 60 vCPUs (Intel Xeon).", "Together these used 72 vCPU-hours."]}}